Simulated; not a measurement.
{"formula": "FrNaHgSe2", "space_group": "Cmme", "property": "relaxed structure and formation energy", "method": {"name": "r²SCAN+rVV10", "program": "dft", "known_error": "On compounds with a large volume per atom in our tests, it missed measured formation enthalpies by 0.06 eV per atom and volumes by 1.7% on average."}, "notes": ["A learned potential took the relaxation's first steps, and DFT finished it. No distortion of lower symmetry was looked for, except any that an order of spins or orbitals brings, so the crystal may be unstable against one.", "The values with spin–orbit coupling rest on a further run, with no atom moved. All the others leave it out.", "The hull is built from a list of measured and predicted phases of these elements, in the same method. Most of those were relaxed by a learned potential and then loosely by DFT, which in a few left the potential's cell as it was.", "Our list of phases has no other structure of this formula, so none was compared.", "Nearly all the compounds of Fr from which the hull is built are copies of like elements' compounds, so a missing competing phase is likelier than usual.", "Francium has no stable isotope, so this crystal is radioactive.", "The gap in r²SCAN+rVV10 is typically 20 to 30% too narrow, by our tests."], "structure": {"cell": {"a": 6.697, "b": 15.258, "c": 6.506}, "sites": [["Fr", "4g", 0, 0.25, 0.2624], ["Na", "4a", 0.25, 0, 0], ["Hg", "4d", 0, 0, 0.5], ["Se", "8m", 0, 0.116, 0.7601]], "relaxed_in": "r²SCAN+rVV10", "before_relaxation": {"source": "a guess, made by putting other elements into another crystal's structure, with its cell estimated from like compounds, by learned potentials and a fit to DFT's volumes", "space_group": "Cmme", "cell": {"a": 6.904, "b": 15.385, "c": 6.524}, "sites": [["Fr", "4g", 0, 0.25, 0.2709], ["Na", "4a", 0.25, 0, 0], ["Hg", "4d", 0, 0, 0.5], ["Se", "8m", 0, 0.1169, 0.7604]]}}, "values": {"formation_energy_eV_per_atom": -0.983, "energy_above_hull_meV_per_atom": 0, "band_gap_eV": 2.25, "gap_is_direct": false, "least_direct_gap_eV": 2.36, "density_g_per_cm3": 6.04, "volume_Å3_per_atom": 33.24, "magnetic_order": "none", "formation_energy_with_spin_orbit_eV_per_atom": -0.991, "band_gap_with_spin_orbit_eV": 2.19, "least_direct_gap_with_spin_orbit_eV": 2.31, "dimensions_of_bonding": 3, "is_polar": false, "nearest_neighbours_Å": {"Hg–Se": 2.45, "Na–Se": 2.89, "Fr–Se": 3.83}, "neighbours": {"Fr": "8 Se (2 at 3.83, 2 at 3.86 and 4 at 3.93 Å) [FrSe₈ cube]", "Na": "4 Se at 2.89 Å [NaSe₄ tetrahedron, angles 105 to 115°]", "Hg": "2 Se at 2.45 Å (180° apart)", "Se": "1 Hg at 2.45 Å, 2 Na at 2.89 Å and 4 Fr (1 at 3.83, 1 at 3.86 and 2 at 3.93 Å)"}, "shortest_distances_of_other_pairs_Å": {"Na–Na": 3.35, "Hg–Hg": 3.35, "Na–Hg": 3.66}, "lowest_mixture_of_other_formulas": [{"formula": "Fr2Hg3Se4", "space_group": "Ibam", "share_of_atoms": 0.45, "formation_energy_eV_per_atom": -0.727, "structure_is_by_analogy": true}, {"formula": "Na2Se", "space_group": "Fm-3m", "share_of_atoms": 0.3, "formation_energy_eV_per_atom": -1.253, "structure_is_from": "the Materials Project"}, {"formula": "Fr2HgSe2", "space_group": "Pbam", "share_of_atoms": 0.25, "formation_energy_eV_per_atom": -0.991, "structure_is_by_analogy": true}], "energy_above_that_mixture_meV_per_atom": -32}, "notes_on_the_results": {"notes": ["Through its 4 Se, Na shares edges with 2 Na. That count leaves out Fr and Hg.", "The formation energy is relative to bcc Fr (a calculated form, as the solid has never been made), bcc Na, solid Hg and trigonal Se.", "The relaxed crystal is itself among the listed phases, one built by analogy with a form of CsNaHgSe₂.", "No moments survive from a start with parallel spins.", "The band gap is indirect, from the zone-boundary point k = (0, 0, 0.5) to Γ. The least direct gap lies at Γ. Here k is in the reciprocal axes of the conventional cell."]}, "run_times": {"relaxation_and_ground_state": ["The learned potential PET-MAD, first guess at the structure, which DFT may not use (10 atoms): 16 s on 4 vCPUs (AMD EPYC).", "r²SCAN+rVV10 single point, 3 runs (10 atoms): from 19 s (3×3×3 k-mesh) to 51 s (120 k-points) on 4 vCPUs, summing to 1.7 min.", "r²SCAN+rVV10 relaxation (10 atoms, 36 k-points, 5 steps): 60 s on 4 vCPUs (AMD EPYC).", "r²SCAN+rVV10 single point with band energies (10 atoms, 36 k-points, bands at 51 k-points): 10 s on 16 vCPUs (Intel Xeon).", "r²SCAN+rVV10 single point with band energies, 2 runs (10 atoms, 36 k-points): 35 s (bands at 15 k-points) and 36 s (bands at 29 k-points) on 4 vCPUs (Intel Xeon).", "r²SCAN+rVV10+SOC single point with band energies (10 atoms, 3×3×3 k-mesh, bands at 11 k-points): 43 s on 16 vCPUs (Intel Xeon).", "Together these used 31 vCPU-minutes."]}}